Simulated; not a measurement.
{"formula": "Ti2GeN", "space_group": "P6_3/mmc", "property": "relaxed structure and formation energy", "method": {"name": "r²SCAN", "program": "dft", "known_error": "On compounds other than oxides and halides in our tests, it missed measured formation enthalpies by 0.06 eV per atom and volumes by 1.6% on average. Its competing phases and elements may have used any of our builds. Put on one zero, their energies agreed within 0.13 meV per atom in nine of ten, but about one magnetic run in fifty ended in another state."}, "notes": ["A learned potential took the relaxation's first steps, and DFT finished it. No distortion of lower symmetry was looked for, except any that an order of spins or orbitals brings, so the crystal may be unstable against one.", "The hull is built from a list of measured and predicted phases of these elements, in the same method. Most of those were relaxed by a learned potential and then loosely by DFT, which in a few left the potential's cell as it was.", "In our tests the cohesive energies of 22 transition metals missed by 0.4 eV per atom on average, and a compound carries its elements' errors in proportion.", "The states at the Fermi level are averaged over about 0.1 eV.", "The formation energy is relative to ω-Ti (lower in r²SCAN than its usual form), diamond Ge and N₂ molecules.", "Our list of phases has no other structure of this formula, so none was compared."], "values": {"formation_energy_eV_per_atom": -1.297, "energy_above_hull_meV_per_atom": 24, "cohesive_energy_eV_per_atom": 5.81, "band_gap_eV": 0.0, "states_at_fermi_level_per_eV_per_atom": 0.5, "unenhanced_sommerfeld_coefficient_mJ_per_K2_per_mol_of_atoms": 1.17, "density_g_per_cm3": 5.94, "volume_Å3_per_atom": 12.74, "magnetic_order": "none", "dimensions_of_bonding": 3, "is_polar": false, "nearest_neighbours_Å": {"Ti–N": 2.09, "Ti–Ge": 2.7}, "neighbours": {"Ti": "3 N at 2.09 Å, 3 Ge at 2.70 Å and 9 Ti (3 at 2.89 and 6 at 3.02 Å)", "Ge": "6 Ti at 2.70 Å and 6 Ge at 3.02 Å [anticuboctahedron]", "N": "6 Ti at 2.09 Å [NTi₆ octahedron]"}, "lowest_mixture_of_other_formulas": [{"formula": "Ti5Ge3N", "space_group": "P6_3/mcm", "share_of_atoms": 0.562, "formation_energy_eV_per_atom": -1.053, "structure_is_by_analogy": true}, {"formula": "TiN", "space_group": "Fm-3m", "share_of_atoms": 0.375, "formation_energy_eV_per_atom": -1.943, "structure_is_from": "the Materials Project"}, {"formula": "Ge", "share_of_atoms": 0.062}], "energy_above_that_mixture_meV_per_atom": 24}, "structure": {"cell": {"a": 3.025, "c": 12.86}, "sites": [["Ti", "4f", "1/3", "2/3", 0.5895], ["Ge", "2c", "1/3", "2/3", 0.25], ["N", "2a", 0, 0, 0]], "relaxed_in": "r²SCAN", "before_relaxation": {"source": "a calculated one from the Alexandria database", "space_group": "P6_3/mmc", "cell": {"a": 3.046, "c": 12.882}, "sites": [["Ti", "4f", "1/3", "2/3", 0.5896], ["Ge", "2c", "1/3", "2/3", 0.25], ["N", "2a", 0, 0, 0]]}}, "notes_on_the_results": {"notes": ["Through its 3 N, Ti shares edges with 3 Ti, and corners with 9 Ti (Ti–N–Ti 93 to 180°). That count leaves out Ge.", "The relaxed crystal is itself among the listed phases, one from OQMD.", "No lower state came from starting with parallel or opposed spins."]}, "run_times": {"relaxation_and_ground_state": ["The learned potential PET-MAD, first guess at the structure, which DFT may not use (8 atoms): 12 s on 4 vCPUs (AMD EPYC).", "r²SCAN single point, 9 runs (8 atoms): from 5 s (432 k-points, spin-polarised, light settings) to 18 s (128 k-points, spin-polarised) on 4 vCPUs, summing to 98 s.", "r²SCAN single point, 2 runs (16 atoms, 216 k-points, spin-polarised, light settings): 6 s each on 16 vCPUs (AMD EPYC).", "r²SCAN relaxation, 2 runs (8 atoms): 10 s (432 k-points, 9 steps) and 14 s (1,024 k-points, 4 steps) on 4 vCPUs (Intel Xeon 6975P-C).", "r²SCAN single point with band energies (8 atoms, 507 k-points, bands at 174 k-points): 3 s on one H100 GPU.", "Together these used 12 vCPU-minutes and 3 s of an H100."]}}